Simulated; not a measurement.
{"formula": "TaNi14Cu", "space_group": "P4/mmm", "property": "magnetic ground state among collinear orders", "method": {"name": "r²SCAN", "program": "dft", "known_error": "On metals of V to Ni other than oxides and halides in our tests, it told rightly whether a magnet has a net moment or is an antiferromagnet in 82 of 96, made strong magnets' net moments 14% too large on average, and gave moments to 13 of 22 that have no magnetic order. Its competing phases and elements may have used any of our builds. Put on one zero, their energies agreed within 0.13 meV per atom in nine of ten, but about one magnetic run in fifty ended in another state."}, "notes": ["The moments are spins alone, and a site's is that within a sphere whose radius is about 0.4 of its atom's shortest bond.", "A label such as Ni1 counts that element's sites, in the structure's order.", "The values with spin–orbit coupling rest on a further run, with no atom moved and the spins started along c. All the others leave it out.", "Moments that are too large can reverse the polarisation's sign, as they do in iron.", "In our tests r²SCAN made most magnetic metals' net moments too large, a few by over half. A weak moment can be several times too large, and even a large one may not be real."], "caution": "Some of these results are doubtful; see the notes after them.", "values": {"magnetic_order": "ferromagnetic", "kind_of_order_is_decided_in_this_method": false, "net_moment_μB_per_formula_unit": 7.38, "magnetisation_T": 0.49, "site_moments_μB": {"Ta": -0.12, "Ni1": 0.99, "Ni2": 0.76, "Ni3": 0.76, "Ni4": 0.26, "Ni5": 0.56}, "spin_polarisation_at_fermi_level_percent": -68, "with_spin_orbit": {"sizes_of_spin_moments_μB": {"Ni": {"from": 0.26, "to": 0.96}}, "net_spin_moment_μB_per_formula_unit": 7.12}, "without_it_on_the_same_k_points": {"sizes_of_spin_moments_μB": {"Ni": {"from": 0.26, "to": 0.96}}, "net_spin_moment_μB_per_formula_unit": 7.15}, "list_of_orders": [{"order": "parallel spins", "energy_meV_per_magnetic_atom": 0}, {"order": "spins opposed in all of the Ni5–Ni5 pairs at 3.61 Å", "energy_meV_per_magnetic_atom": 4.6}, {"order": "no moments", "energy_meV_per_magnetic_atom": 57}]}, "structure": {"cell": {"a": 4.997, "c": 7.032}, "sites": [["Ta", "1a", 0, 0, 0], ["Ni", "1b", 0, 0, 0.5], ["Ni", "1d", 0.5, 0.5, 0.5], ["Ni", "2e", 0, 0.5, 0.5], ["Ni", "2f", 0, 0.5, 0], ["Ni", "8r", 0.2523, 0.2523, 0.2568], ["Cu", "1c", 0.5, 0.5, 0]], "relaxed_in": "r²SCAN", "starting_structure": "a calculated one from the Alexandria database"}, "ground_state": {"method": "r²SCAN", "program": "dft", "energy_above_hull_meV_per_atom": 54}, "notes_on_the_results": {"notes": ["By their coarse meshes of k-points, the list's energies can be several meV off.", "The polarisation is averaged over about 0.1 eV, and is negative since it favours the minority spin.", "The magnetic order is undecided, since the lowest states are too close to rank with confidence. One of them has opposed spins and no net moment, and the values are for another.", "This is the lowest state found from 11 collinear starts. The list's distances and energies, per magnetic atom, are from rougher runs with fewer k-points, on the structure relaxed from parallel spins. With the two compared states relaxed and with the full k-points, the best other state lies 3.6 meV per magnetic atom higher. The atoms that count as magnetic here are 6/7 of the Ni."]}}